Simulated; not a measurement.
{"formula": "Ba2Ag7In", "space_group": "P-4m2", "property": "plasma frequency and Fermi velocity", "method": {"name": "r²SCAN", "program": "The DFT code and BoltzTraP2 26.3.1", "known_error": "In our tests on 28 metals, its plasma frequencies missed the measured ones by 13% in the median and were mostly too high, most of all in the magnets Fe and FeSn, at 1.7 and 2.6 times the measured."}, "notes": ["BoltzTraP2 interpolated the bands from 216 irreducible k-points. The sums over the Fermi surface are at 300 K, without spin–orbit coupling. The plasma frequency is Drude's, unscreened. All electrons are taken to have one mean free path λ, which isn't calculated. Correlations that make electrons heavier are left out."], "values": {"plasma_frequency_eV": 4.24, "rms_fermi_velocity_1e5_m_per_s": 6.97, "resistivity_times_mean_free_path_1e-16_ohm_m2": 20.0, "lowest_plasma_frequency_eV": 3.62, "highest_plasma_frequency_eV": 4.51, "resistivity_times_mean_free_path_along_best_axis_1e-16_ohm_m2": 17.6, "resistivity_times_mean_free_path_along_worst_axis_1e-16_ohm_m2": 27.5}, "structure": {"cell": {"a": 4.692, "c": 11.551}, "sites": [["Ba", "2g", 0, 0.5, 0.2415], ["Ag", "1a", 0, 0, 0], ["Ag", "1b", 0.5, 0.5, 0], ["Ag", "1c", 0.5, 0.5, 0.5], ["Ag", "2g", 0, 0.5, 0.634], ["Ag", "2g", 0, 0.5, 0.8709], ["In", "1d", 0, 0, 0.5]], "relaxed_in": "r²SCAN", "starting_structure": "a calculated one from the Alexandria database"}, "ground_state": {"method": "r²SCAN", "program": "dft", "energy_above_hull_meV_per_atom": 45, "magnetic_order": "none"}, "notes_on_the_results": {"notes": ["The plasma frequency is 4.51 eV in the ab plane and 3.62 along c, with a root mean square of 4.24. On their own k-mesh, these sums have 0.36 states per eV and atom at the Fermi level.", "The resistivity times λ is 17.6 × 10⁻¹⁶ Ω m² in the ab plane and 27.5 along c, with a harmonic mean of 20.0."]}, "run_times": {"this_property": ["r²SCAN single point with band energies (10 atoms, 196 k-points, bands at 40 k-points): 28 s on 4 vCPUs (AMD EPYC).", "r²SCAN single point with band energies, 4 runs (10 atoms, 196 k-points): from 11 s (bands at 92 k-points) to 50 s (bands at 320 k-points) on 16 vCPUs (AMD EPYC), summing to 2.3 min.", "BoltzTraP2, band interpolation and Boltzmann transport, 3 runs (10 atoms, 8 bands): from 6 s (40 irreducible k-points) to 9 s (92 irreducible k-points) on 4 vCPUs (AMD EPYC), summing to 23 s.", "Together these used 40 vCPU-minutes."]}}